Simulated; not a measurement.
{"formula": "Zr2AuO", "space_group": "Cmcm", "property": "electric field gradients and quadrupole couplings", "method": {"name": "r²SCAN", "program": "dft", "known_error": "These runs use's own PAW data, which differ from the ground state's."}, "notes": ["The gradients are for atoms at rest. Vzz is the tensor's principal value of largest size. A coupling is the size of eQVzz/h, for the isotope's tabulated quadrupole moment Q (Stone, IAEA, INDC(NDS)-0833, 2021). A site's number counts its element's sites in the structure's order.", "Spin–orbit coupling is left out, which can move the gradients at and beside Au. In our tests it moved some heavy elements' by next to nothing, and Bi's in Bi₂Se₃ by over half."], "caution": "Some of these results are doubtful; see the notes after them.", "structure": {"cell": {"a": 3.3, "b": 17.307, "c": 4.477}, "sites": [["Zr", "4c", 0, 0.1023, 0.25], ["Zr", "4c", 0, 0.2907, 0.25], ["Au", "4c", 0, 0.4533, 0.25], ["O", "4c", 0, 0.6964, 0.25]], "relaxed_in": "r²SCAN", "starting_structure": "a calculated one from the Open Quantum Materials Database"}, "values": {"sites": {"Zr1": {"Vzz_1e21_V_per_m2": 4.04, "asymmetry": 0.49, "isotope": "91Zr", "quadrupole_coupling_size_MHz": 17.2, "highest_NQR_line_MHz": 4.94}, "Zr2": {"Vzz_1e21_V_per_m2": 0.93, "asymmetry": 0.74, "isotope": "91Zr", "quadrupole_coupling_size_MHz": 3.96, "highest_NQR_line_MHz": 1.09}, "Au": {"Vzz_1e21_V_per_m2": 32.2, "asymmetry": 0.19, "Vzz_axis": "along a", "isotope": "197Au", "quadrupole_coupling_size_MHz": 426, "highest_NQR_line_MHz": 214}, "O": {"Vzz_1e21_V_per_m2": 1.81, "asymmetry": 0.34, "isotope": "17O", "quadrupole_coupling_size_MHz": 1.12, "highest_NQR_line_MHz": 0.328}}}, "ground_state": {"method": "r²SCAN", "program": "dft", "energy_above_hull_meV_per_atom": 115, "magnetic_order": "none"}, "notes_on_the_results": {"notes": ["By Löwdin's projections in the DFT code, Au's d orbitals hold 9.51 electrons, and dxy + dx²−y² − (dxz + dyz)/2 − dz² is −0.07, with z along the axis of Vzz. These counts move charge from anions to cations, so they compare only between sites with like neighbours, and to about 0.03 electron. A positive imbalance makes Vzz more positive, but uneven p orbitals, which aren't counted, often outweigh it.", "The gradient at Au is less sure than the known error says. Those of linear gold(I) were 11 to 38% too small, and those of square-planar gold(III) up to 1.9 mm/s off, most of all where the measured one is near zero.", "At Zr1, Zr2 and O, a coarser mesh of k-points may change the gradient by up to a quarter, or by 0.04 × 10²¹ V/m² where it is small."]}, "run_times": {"this_property": ["r²SCAN single point with electric field gradients (8 atoms, 3,000 k-points): 70 s on 4 vCPUs (Intel Xeon).", "r²SCAN single point with electric field gradients on a coarser k-mesh as a check (8 atoms, 1,440 k-points): 42 s on 4 vCPUs (Intel Xeon).", "r²SCAN single point (8 atoms, 825 k-points): 43 s on 4 vCPUs (Intel Xeon).", "Together these used 10 vCPU-minutes."]}}